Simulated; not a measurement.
{"formula": "V3AlB4", "space_group": "Pmmm", "property": "relaxed structure and formation energy", "method": {"name": "r²SCAN", "program": "dft", "known_error": "On magnetic metals in our tests, it missed measured formation enthalpies by 0.08 eV per atom and volumes by 2% on average. Its competing phases and elements may have used any of our builds. Put on one zero, their energies agreed within 0.13 meV per atom in nine of ten, but about one magnetic run in fifty ended in another state."}, "notes": ["A learned potential took the relaxation's first steps, and DFT finished it. No distortion of lower symmetry was looked for, except any that an order of spins or orbitals brings, so the crystal may be unstable against one.", "The hull is built from a list of measured and predicted phases of these elements, in the same method. Most of those were relaxed by a learned potential and then loosely by DFT, which in a few left the potential's cell as it was.", "In our tests the cohesive energies of 22 transition metals missed by 0.4 eV per atom on average, and a compound carries its elements' errors in proportion.", "The states at the Fermi level are averaged over about 0.1 eV.", "A label such as V1 counts that element's sites, in the structure's order.", "The formation energy is relative to bcc V, fcc Al and α-rhombohedral B.", "Our list of phases has no other structure of this formula, so none was compared."], "caution": "Some of these results are doubtful; see the notes after them.", "values": {"formation_energy_eV_per_atom": -0.718, "energy_above_hull_meV_per_atom": 53, "cohesive_energy_eV_per_atom": 6.01, "band_gap_eV": 0.0, "states_at_fermi_level_per_eV_per_atom": 0.45, "unenhanced_sommerfeld_coefficient_mJ_per_K2_per_mol_of_atoms": 1.06, "density_g_per_cm3": 5.02, "volume_Å3_per_atom": 9.22, "magnetic_order": "ferromagnetic", "kind_of_order_is_decided_in_this_method": true, "net_moment_μB_per_formula_unit": 1.15, "dimensions_of_bonding": 3, "is_polar": false, "nearest_neighbours_Å": {"B–B": 1.74, "V–B": 2.18, "Al–B": 2.29}, "neighbours": {"V1": "12 B (8 at 2.30 and 4 at 2.35 Å) and 8 V (4 at 2.85, 2 at 2.97 and 2 at 3.05 Å)", "V2": "6 B (2 at 2.18 and 4 at 2.22 Å), 4 Al at 2.69 Å and 7 V at 2.85 to 3.29 Å", "Al": "2 B at 2.29 Å (180° apart), 8 V at 2.69 Å and 4 Al (2 at 2.97 and 2 at 3.05 Å)", "B1": "2 B at 1.74 Å (117° apart), 6 V (4 at 2.22 and 2 at 2.35 Å) and 1 Al at 2.29 Å", "B2": "3 B (2 at 1.74 and 1 at 1.75 Å) and 6 V (2 at 2.18 and 4 at 2.30 Å)"}, "lowest_mixture_of_other_formulas": [{"formula": "V3B4", "space_group": "P-4m2", "share_of_atoms": 0.875, "formation_energy_eV_per_atom": -0.882, "structure_is_from": "our own calculations"}, {"formula": "Al", "share_of_atoms": 0.125}], "energy_above_that_mixture_meV_per_atom": 53}, "structure": {"cell": {"a": 2.966, "b": 3.049, "c": 8.16}, "sites": [["V", "1a", 0, 0, 0], ["V", "2s", 0.5, 0, 0.2984], ["Al", "1g", 0, 0.5, 0.5], ["B", "2r", 0, 0.5, 0.2189], ["B", "2t", 0.5, 0.5, 0.1069]], "relaxed_in": "r²SCAN", "before_relaxation": {"source": "a calculated one from the Open Quantum Materials Database", "space_group": "Pmmm", "cell": {"a": 2.975, "b": 3.057, "c": 8.171}, "sites": [["V", "1a", 0, 0, 0], ["V", "2s", 0.5, 0, 0.2992], ["Al", "1g", 0, 0.5, 0.5], ["B", "2r", 0, 0.5, 0.2187], ["B", "2t", 0.5, 0.5, 0.1072]]}}, "notes_on_the_results": {"notes": ["The relaxed crystal is itself among the listed phases, one built by analogy with a form of Cr₃AlB₄.", "DFT often gives a metal weak moments that the real one lacks, so this one's may not be real."]}, "run_times": {"relaxation_and_ground_state": ["The learned potential PET-OMat, first guess at the structure, which DFT may not use (8 atoms): 10 s on 4 vCPUs (AMD EPYC).", "r²SCAN single point, 6 runs (8 atoms): from 6 s (120 k-points, spin-polarised) to 13 s (600 k-points, spin-polarised, light settings) on 4 vCPUs (AMD EPYC), summing to 63 s.", "r²SCAN single point, 5 runs (spin-polarised): from 10 s (16 atoms, 320 k-points, light settings) to 39 s (32 atoms, 160 k-points, light settings) on 16 vCPUs (AMD EPYC), summing to 93 s.", "r²SCAN relaxation, 3 runs (spin-polarised): from 13 s (8 atoms, 486 k-points, 6 steps) to 33 s (16 atoms, 576 k-points, 4 steps) on 16 vCPUs (AMD EPYC), summing to 59 s.", "r²SCAN single point (8 atoms, 616 k-points, spin-polarised, light settings): 77 s on 4 vCPUs (AMD EPYC).", "r²SCAN single point, 12 runs (16 atoms, spin-polarised, light settings): from 11 s to 58 s (both of those: 300 k-points) on 16 vCPUs (AMD EPYC), summing to 5.1 min.", "r²SCAN single point with band energies (8 atoms, 1,152 k-points, bands at 456 k-points, spin-polarised): 13 s on 16 vCPUs (AMD EPYC).", "Together these used 2.3 vCPU-hours."]}}